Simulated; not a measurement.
{"formula": "CdSe", "space_group": "F-43m", "property": "the elastic constants, and the bulk, shear and Young's moduli, in a hybrid", "method": {"name": "small strains in a hybrid, starting from the crystal as relaxed in r²SCANh", "program": "dft", "run_in": "r²SCANh", "as_run": ["The DFT code strained the relaxed crystal in r²SCANh. Its stresses are corrected for a coarse k-mesh by runs of r²SCAN."], "in_general": "The crystal is strained slightly along each independent direction, in the hybrid that relaxed it and its own magnetic order. Each cell's atoms are relaxed on a coarse k-mesh, and r²SCAN's change of stress on a fine one corrects for that, except in a magnetic or correlated insulator, or where a strain nearly closes r²SCAN's gap. The moduli are Hill's means at 0 K. The DFT code relaxes the crystal and each strained cell's atoms, and gives the stresses. Our own scripts combine them and fit the constants."}, "notes": ["The DFT code strained the relaxed crystal in r²SCANh. Its stresses are corrected for a coarse k-mesh by runs of r²SCAN."], "values": {"bulk_modulus_in_GPa": 53, "shear_modulus_in_GPa": 16, "Young's_modulus_in_GPa": 43}, "structure": {"cell": {"a": 6.125}, "sites": [["Cd", "4a", 0, 0, 0], ["Se", "4c", 0.25, 0.25, 0.25]], "relaxed_in": "r²SCANh", "starting_structure": "a calculated one from the Materials Project"}, "notes_on_the_results": {"notes": ["Elastic constants in GPa (atoms relaxed under strains of about 1%): C₁₁ = 64.6, C₁₂ = 46.8, C₄₄ = 22.9.", "A polycrystal, by Hill's mean: bulk modulus 52.7 GPa, shear modulus 15.7 GPa, Young's modulus 42.8 GPa, Poisson's ratio 0.36.", "Held at the hybrid's lattice and not its own, and with its atoms relaxed, r²SCAN gives a bulk modulus of 52.6 GPa and a shear modulus of 15.1 GPa."]}, "run_times": {"this_calculation": ["r²SCAN relaxation in a fixed cell for the elastic constants, 3 runs (2 atoms, 7×7×7 k-mesh): from 3 s (1 step) to 6 s (3 steps) on 4 vCPUs (AMD EPYC), summing to 15 s.", "r²SCANh relaxation in a fixed cell for the elastic constants, 2 runs (2 atoms, 5×5×5 k-mesh, 1 step): 5 to 11 s each on 16 vCPUs (AMD EPYC).", "r²SCAN single point for the elastic constants, 4 runs (2 atoms): from 3 s (5×5×5 k-mesh) to 5 s (7×7×7 k-mesh) on 4 vCPUs (AMD EPYC), summing to 17 s.", "Together these used 6.4 vCPU-minutes."]}}